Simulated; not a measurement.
{"formula": "Ge3N4", "space_group": "Fd-3m", "property": "the gap and the moments in a hybrid functional", "method": {"name": "a hybrid functional, starting from the crystal as relaxed in r²SCAN", "program": "dft", "settings": {"hybrid": "r2SCANh"}, "run_in": "r²SCANh", "as_run": ["The DFT code calculated the crystal as relaxed in r²SCAN, with no atom moved, in r²SCANh, which has 10% exact exchange at every range, with the rest of exchange and correlation from r²SCAN."], "in_general": "Bands and any moments are made self-consistent in the hybrid from the ground state's magnetic order, with atoms held and without spin–orbit coupling. The less a crystal screens, the more exact exchange it needs. In our tests against 125 nonmagnetic solids' measured gaps, HSE06 was mostly nearer where PBE0 gave under 5 eV, which averaged 0.5 too wide. PBE0 was nearer above. Beyond 6.5 eV both fell short. The DFT code gives the levels and the moments, and our own scripts find the band edges among them."}, "notes": ["The DFT code calculated the crystal as relaxed in r²SCAN, with no atom moved, in r²SCANh, which has 10% exact exchange at every range, with the rest of exchange and correlation from r²SCAN."], "values": {"band_gap_by_r²SCANh_in_eV": 3.38}, "structure": {"origin_choice": 2, "cell": {"a": 8.215}, "sites": [["Ge", "8a", 0.125, 0.125, 0.125], ["Ge", "16d", 0.5, 0.5, 0.5], ["N", "32e", 0.2581, 0.2581, 0.2581]], "relaxed_in": "r²SCAN", "starting_structure": "a calculated one from the Materials Project"}, "notes_on_the_results": {"notes": ["Band gap (r²SCANh): 3.38 eV, indirect, from a point near k = (0.56, 0.56, 0) to Γ. The least direct gap is 3.43 eV, at Γ. r²SCAN's own gap is 2.68 eV, and its least direct gap is 2.71 eV. Here k is in the reciprocal axes of the conventional cell."]}, "run_times": {"this_calculation": ["r²SCANh single point with band energies (14 atoms, 4×4×4 k-mesh, bands at 1 k-point): 24 s on 16 vCPUs (Intel Xeon)."]}}